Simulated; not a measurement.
{"title": "On HfF₄(100) with one added HfF₄ unit, one Hf atom takes 1 acac in exchange for the surface's halide", "sort": "ligand exchange", "process": "A model of a step in thermal atomic layer etching. Materials and reagents are varied systematically, so this pair needn't be a known or workable etch.", "surface": "HfF₄(100) with one added HfF₄ unit. The reacting atom is the added Hf. As prepared it has 6 F as neighbours, of which 2 F are terminal. But the starting surface here is a rebuilt form that a search found, 0.09 eV below the prepared one in r²SCAN+rVV10, in which the Hf atom has 6 F as neighbours.", "notation": "Each energy is that of its equation's right side less the left, so it's negative where energy is released. What isn't in square brackets is a gas. acac is acetylacetonate.", "series": [{"series": "On fluorides and fluorinated surfaces, a metal atom takes 1 acac in exchange for the surface's halide", "what_changes": "the surface", "here": "HfF₄(100) with one added HfF₄ unit"}, {"series": "On surfaces of HfF₄, a metal atom takes 1 acac in exchange for the surface's halide", "what_changes": "the face or the site", "here": "HfF₄(100) with one added HfF₄ unit"}, {"series": "On HfF₄(100) with one added HfF₄ unit, one Hf atom takes 1 of an anionic ligand in exchange for the surface's halide", "what_changes": "the ligand", "here": "acac"}, {"series": "On HfF₄(100) with one added HfF₄ unit, one Hf atom takes one acac after another", "what_changes": "their number", "here": 1}], "method": {"slab": "The slab was cut from the crystal, at r²SCAN+rVV10's lattice, as a stoichiometric and nonpolar one whose ending the learned potential PET-MAD chose. Both its sides were relaxed in r²SCAN+rVV10 before its lowest atoms were held. One formula unit was then put on top, in the lowest place that the potential found, as a model of a rough surface. A search with that potential then led to a lower form of its top, which DFT confirmed and relaxed. For this record DFT relaxed all but the 54 held atoms of the slab's 165 (Hf₃₃F₁₃₂), in a periodic cell of 12.51 by 12.51 Å at 104° (1.52 nm²) that is 35 Å high.", "dft": "Plane-wave PAW DFT in our DFT code, with a cutoff of 570 eV (around which the plane waves fade out), the Γ point alone, Gaussian smearing of 0.02 eV and a dipole correction. Each gas is one molecule in a box, at the same cutoff. Structures were converged on r²SCAN+rVV10's own forces, to 0.03 eV/Å unless a doubt says otherwise, by our optimiser, in which a learned potential only chooses the next point. Each energy is then a single point with a search for lower electronic states, magnetic ones included. The values in HSE06-D3(BJ), rev-vdW-DF2, RPBE and ωB97M-V are such single points on r²SCAN+rVV10's structures, and not those methods' own minima or saddles. RPBE has no dispersion term, so can put a state that dispersion binds, as it does a large adsorbed molecule, far too high.", "search": "Each changed surface was searched with the potential PET-MAD-S 1.6, learned from r²SCAN without spin, with D3(BJ) added, in 144 to 480 relaxations from random starts, short hot dynamics, ligands placed anew and hops of anions. Only forms in which every ligand is whole and bonded to the reacting atom, and no other metal atom has moved by over 1.6 Å, were counted. Those counts include a deeper search, from new starts and with more moves of anions, for the surface without its Hf atom and 4 F. The vacancy was also searched without the limit on moves, which gained 0.1 eV at most. More starts were then made from these states' forms and their relatives' (with other ligands, or more or fewer, on this slab or a like one), and most were first relaxed and ranked with a second learned potential. Such a start led DFT to the given form of [the starting surface] and [the surface with 1 acac on its Hf atom and 1 F fewer]. This record's counts and times leave out that ranking, and the starts that weren't kept. Molecules' shapes and spins were searched with the learned potential OrbMol-v2. DFT relaxed the lowest one or few of each, and its own lowest is given. A lower form may exist.", "crystal": "The bulk crystal is HfF₄ in the space group C2/c, relaxed in r²SCAN+rVV10, with a 3×3×4 mesh of k-points."}, "known_errors": ["This sort missed our check against the temperatures at which chlorosilanes and TiCl₄ begin to etch fluoride powders, which tests only an order. Over 17 cases, the energy of an atom's whole removal from one flat face in r²SCAN+rVV10 put 28 of 38 like pairs (74%) in the measured order, where the mark was 75% and chance gives 50%. Those cases rest on seven slabs, and no other ligand or sort of surface was tested.", "A search with twice the effort and another seed led DFT to a form of one of the changed surfaces over 0.1 eV lower in 11 of 46 repeated cases (by up to 1.33 eV). Those repeats were made without any deeper search. On halides, slabs with 1.5 to 2.1 times the atoms changed 12 cases' energies by 0.076 eV on average (2.1% of their mean size), and by at most 0.22. VASP, on the same structures and where it found the same total moments, changed 26 cases' energies by 0.035 eV on average (1.3% of their mean size), and by at most 0.18. A finer k-mesh changed 24 cases' energies by 0.007 eV on average (0.2% of their mean size), and by at most 0.08.", "With two or more ligands on the atom, one search alone can miss a far lower form. ", "Molecules and crystals passed our check of the changes between like cases, against measured or tabulated enthalpies, which include the vibrations that these energies lack. r²SCAN+rVV10's mean errors, with their shares of the enthalpies' mean size, were 0.17 eV (5%) for 19 sublimations of halides, 0.10 eV (9%) for 13 gaseous dimers and adducts, 0.31 eV (33%) for 9 gas reactions that each exchange two to four F for Cl (half of it from InF₃ alone) and 0.33 eV (35%) for 4 reactions that form gaseous acetylacetonates. In the first two groups its values mostly lie above the enthalpies. On r²SCAN+rVV10's structures the four shares were 4, 8, 50 and 52% in HSE06-D3(BJ); 11, 10, 39 and 46% in rev-vdW-DF2; 43, 42, 41 and 53% in RPBE; 4, 5, 35 and 24% in ωB97M-V.", "Energies are electronic ones, extrapolated to no smearing, with no zero-point, thermal or entropy terms and no spin–orbit coupling. They hold for this slab and coverage, and the slab's size wasn't varied for this case.", "These are differences between minima. No barrier was calculated, nor any decomposition of the ligands, and each gas is the one written molecule, though some would condense or form larger ones."], "values": [{"quantity": "energy to take up the last ligand from its acid", "definition": "[the starting surface] + Hacac → [the surface with 1 acac on its Hf atom and 1 F fewer] + HF", "eV": {"r²SCAN+rVV10": -1.0, "HSE06-D3(BJ)": -1.35, "rev-vdW-DF2": -1.2, "RPBE": -1.48, "ωB97M-V": -1.06}, "agreement": "The 4 methods with dispersion agree on the sign, and span 0.35 eV, or 35% of r²SCAN+rVV10's value. RPBE, without dispersion, has the same sign as r²SCAN+rVV10."}, {"quantity": "energy for the atom to leave with its ligands", "definition": "[the surface with 1 acac on its Hf atom and 1 F fewer] → [the surface without its Hf atom and 4 F] + HfF₃(acac)", "eV": {"r²SCAN+rVV10": 2.91, "HSE06-D3(BJ)": 2.66, "rev-vdW-DF2": 2.3, "RPBE": 0.74, "ωB97M-V": 2.95}, "agreement": "The 4 methods with dispersion agree on the sign, and span 0.65 eV, or 22% of r²SCAN+rVV10's value. RPBE, without dispersion, has the same sign as r²SCAN+rVV10."}, {"quantity": "energy for the atom to leave as its plain halide", "definition": "[the starting surface] → [the surface without its Hf atom and 4 F] + HfF₄", "eV": {"r²SCAN+rVV10": 2.21, "HSE06-D3(BJ)": 1.61, "rev-vdW-DF2": 1.27, "RPBE": -0.78, "ωB97M-V": 2.27}, "agreement": "The 4 methods with dispersion agree on the sign, and span 1.00 eV, or 45% of r²SCAN+rVV10's value. RPBE, without dispersion, has the opposite sign to r²SCAN+rVV10."}, {"quantity": "energy of the whole removal from this site", "definition": "[the starting surface] + Hacac → [the surface without its Hf atom and 4 F] + HfF₃(acac) + HF", "eV": {"r²SCAN+rVV10": 1.91, "HSE06-D3(BJ)": 1.31, "rev-vdW-DF2": 1.09, "RPBE": -0.73, "ωB97M-V": 1.89}, "agreement": "The 4 methods with dispersion agree on the sign, and span 0.82 eV, or 43% of r²SCAN+rVV10's value. RPBE, without dispersion, has the opposite sign to r²SCAN+rVV10."}, {"quantity": "energy of the whole removal from the bulk crystal", "definition": "[one Hf atom's share of the bulk crystal] + Hacac → HfF₃(acac) + HF", "eV": {"r²SCAN+rVV10": 2.43, "HSE06-D3(BJ)": 2.09, "rev-vdW-DF2": 1.8, "RPBE": 0.53, "ωB97M-V": 2.39}, "agreement": "The 4 methods with dispersion agree on the sign, and span 0.63 eV, or 26% of r²SCAN+rVV10's value. RPBE, without dispersion, has the same sign as r²SCAN+rVV10."}, {"quantity": "energy to take up the last ligand from another reagent", "definition": "[the starting surface] + Sn(acac)₂ → [the surface with 1 acac on its Hf atom and 1 F fewer] + SnF(acac)", "eV": {"r²SCAN+rVV10": -1.23, "HSE06-D3(BJ)": -1.58, "rev-vdW-DF2": -1.47, "RPBE": -2.04, "ωB97M-V": -1.21}, "agreement": "The 4 methods with dispersion agree on the sign, and span 0.37 eV, or 30% of r²SCAN+rVV10's value. RPBE, without dispersion, has the same sign as r²SCAN+rVV10."}, {"quantity": "energy of the whole removal from this site by that reagent", "definition": "[the starting surface] + Sn(acac)₂ → [the surface without its Hf atom and 4 F] + HfF₃(acac) + SnF(acac)", "eV": {"r²SCAN+rVV10": 1.68, "HSE06-D3(BJ)": 1.08, "rev-vdW-DF2": 0.83, "RPBE": -1.3, "ωB97M-V": 1.74}, "agreement": "The 4 methods with dispersion agree on the sign, and span 0.91 eV, or 54% of r²SCAN+rVV10's value. RPBE, without dispersion, has the opposite sign to r²SCAN+rVV10."}], "notes": ["HSE06-D3(BJ), rev-vdW-DF2 and above all RPBE put the prepared surface below the rebuilt one, which shifts their values wherever only one side is rebuilt."], "states": {"about": "All of these are r²SCAN+rVV10's, unless a key names another method. An atom's number is its place in the cell, and a bonded neighbour is any atom within about 1.3 times the sum of the covalent radii. A slab's gap and edges are those of the whole thin slab at its k-points, surface states and underside included, so they aren't the material's own. Where a molecule has no bound empty level, its LUMO is a state of its box. The dipole is the whole cell's, and is positive where its positive end is on top. Numbers differ from state to state. Positions are those of the reacting atom, its ligands and their bonded neighbours, or of the atoms around a vacancy, with the vacuum along +z.", "each": [{"state": "the starting surface", "formula": "Hf₃₃F₁₃₂", "other_starts_relaxed_by_dft_lie_higher_by_eV": [0.09], "bonded_neighbours_Å": {"Hf161": "F165 1.88, F150 1.98, F163 2.03, F162 2.05, F144 2.06, F164 2.07"}, "bonds_that_tie_it_to_the_surface_Å": {"Hf161": [1.98, 2.03, 2.05, 2.06, 2.07]}, "bader_charges_e": {"Hf161": 2.91}, "gap_eV": {"r²SCAN+rVV10": 5.83, "HSE06-D3(BJ)": 7.43}, "band_edges_from_the_vacuum_eV": {"r²SCAN+rVV10": {"highest_filled": -10.15, "lowest_empty": -4.32}, "HSE06-D3(BJ)": {"highest_filled": -11.32, "lowest_empty": -3.89}}, "dipole_e_Å": 0.37, "positions_Å": "F144 2.66 -0.51 17.29; F150 2.11 -2.61 18.68; Hf161 2.89 -0.89 19.29; F162 3.44 1.08 19.09; F163 0.98 -0.21 19.30; F164 4.79 -1.47 18.71; F165 3.14 -1.11 21.14"}, {"state": "the surface with 1 acac on its Hf atom and 1 F fewer", "formula": "Hf₃₃C₅H₇O₂F₁₃₁", "other_starts_relaxed_by_dft_lie_higher_by_eV": [0.07, 0.13, 0.13, 0.14], "bonded_neighbours_Å": {"Hf161": "F162 1.88, F163 2.08, F144 2.12, F145 2.15, O165 2.00, O171 2.02"}, "bonds_that_tie_it_to_the_surface_Å": {"Hf161": [2.08, 2.12, 2.15]}, "ligands'_bonds_to_metal_atoms_Å": ["acac: O165–Hf161 2.00, O171–Hf161 2.02"], "rise_from_its_starting_place_Å": 1.16, "bader_charges_e": {"Hf161": 2.83, "O165": -1.24, "O171": -1.24, "sum over the ligands": -0.49}, "gap_eV": {"r²SCAN+rVV10": 3.61, "HSE06-D3(BJ)": 4.44}, "band_edges_from_the_vacuum_eV": {"r²SCAN+rVV10": {"highest_filled": -7.22, "lowest_empty": -3.61}, "HSE06-D3(BJ)": {"highest_filled": -7.73, "lowest_empty": -3.29}}, "dipole_e_Å": 1.07, "positions_Å": "F144 3.30 0.56 18.43; F145 2.86 2.44 19.81; Hf161 2.70 0.39 20.45; F162 1.90 1.06 22.02; F163 0.93 0.00 19.42; O165 2.90 -1.54 20.93; C166 3.85 -2.27 21.45; C167 3.49 -3.68 21.73; C168 5.11 -1.77 21.70; C169 5.50 -0.47 21.37; C170 6.91 -0.02 21.47; O171 4.66 0.41 20.93; H172 3.15 -4.15 20.81; H173 2.63 -3.70 22.41; H174 4.32 -4.23 22.16; H175 5.87 -2.44 22.07; H176 7.53 -0.73 22.02; H177 6.97 0.97 21.92; H178 7.30 0.07 20.46"}, {"state": "Hacac", "formula": "C₅H₈O₂", "bonded_neighbours_Å": {"H1": "O8 1.03"}, "bader_charges_e": {"H1": 0.65, "O8": -1.2}}, {"state": "HF", "formula": "HF", "bonded_neighbours_Å": {"H1": "F2 0.92"}, "bader_charges_e": {"H1": 0.72, "F2": -0.72}}, {"state": "the surface without its Hf atom and 4 F", "formula": "Hf₃₂F₁₂₈", "other_starts_relaxed_by_dft_lie_higher_by_eV": [0.29], "bonded_neighbours_Å": {"F144": "Hf24 1.88", "F149": "Hf32 1.87", "F160": "Hf29 1.87", "Hf24": "F144 1.88, F145 1.91, F123 2.11, F118 2.12, F132 2.16, F117 2.19, F133 2.23", "Hf25": "F143 1.87, F133 2.01, F119 2.02, F110 2.02, F124 2.04, F116 2.11", "Hf32": "F149 1.87, F111 2.06, F138 2.06, F135 2.07, F115 2.09, F140 2.13, F137 2.18", "Hf27": "8 F at 2.06 to 2.13"}, "gap_eV": {"r²SCAN+rVV10": 6.04, "HSE06-D3(BJ)": 7.61}, "dipole_e_Å": 0.0, "positions_Å": "Hf24 2.93 2.69 17.87; Hf25 -0.49 0.46 17.83; Hf27 2.47 -0.37 15.09; Hf32 2.19 -4.04 16.97; F144 3.65 1.93 19.43; F149 2.15 -3.84 18.83; F160 5.85 -2.02 18.85"}, {"state": "HfF₃(acac)", "formula": "HfC₅H₇O₂F₃", "bonded_neighbours_Å": {"Hf1": "F2 1.90, F3 1.90, F4 1.91, O5 2.08, O11 2.13"}, "bader_charges_e": {"Hf1": 2.79, "F2": -0.71, "F3": -0.71, "F4": -0.72, "O5": -1.26, "O11": -1.26}, "homo_lumo_gap_eV": {"r²SCAN+rVV10": 3.88, "HSE06-D3(BJ)": 4.7}, "positions_Å": "Hf1 11.36 8.15 9.77; F2 11.71 8.98 11.44; F3 11.84 6.32 9.69; F4 12.80 8.89 8.75; O5 10.11 9.02 8.35; C6 8.85 9.11 8.13; C7 8.46 9.88 6.92; C8 7.89 8.52 8.95; C9 8.22 7.79 10.10; C10 7.16 7.18 10.95; O11 9.42 7.60 10.47; H12 7.38 9.93 6.78; H13 8.92 9.43 6.04; H14 8.86 10.89 7.00; H15 6.85 8.64 8.69; H16 7.24 7.60 11.96; H17 7.35 6.11 11.04; H18 6.16 7.35 10.56"}, {"state": "HfF₄", "formula": "HfF₄", "bonded_neighbours_Å": {"Hf1": "F5 1.89, F2 1.89, F4 1.89, F3 1.89"}, "bader_charges_e": {"Hf1": 2.78, "F5": -0.69}}, {"state": "Sn(acac)₂", "formula": "SnC₁₀H₁₄O₄", "bonded_neighbours_Å": {"Sn1": "O8 2.15, O22 2.15, O2 2.26, O16 2.26"}, "bader_charges_e": {"Sn1": 1.45, "O22": -1.25}}, {"state": "SnF(acac)", "formula": "SnC₅H₇O₂F", "bonded_neighbours_Å": {"Sn1": "F2 1.96, O9 2.13, O3 2.13"}, "bader_charges_e": {"Sn1": 1.44, "F2": -0.76, "O9": -1.25}}]}, "run_times": ["r²SCAN+rVV10 relaxation in our DFT code, with the learned potential PET-MAD choosing the steps, 11 runs (160 to 178 atoms): 95 to 749 s each on 16 vCPUs (AMD EPYC, AMD EPYC 9755, Intel Xeon).", "r²SCAN+rVV10 single point in our DFT code, with a search for lower electronic states, 11 runs (160 to 178 atoms): 241 to 641 s each on 16 vCPUs (AMD EPYC, AMD EPYC 9755, Intel Xeon).", "search for low forms with the learned potential PET-MAD and D3(BJ), 5 runs (160 to 178 atoms): 2,446 to 6,063 s each on 16 vCPUs (AMD EPYC, Intel Xeon).", "search for low forms with the learned potential PET-MAD and D3(BJ) (165 atoms): 3,298 s on 32 vCPUs (AMD EPYC).", "rev-vdW-DF2 single point in our DFT code, with a search for lower electronic states, 4 runs (160 to 178 atoms): 113 to 268 s each on 16 vCPUs (AMD EPYC, AMD EPYC 9755, Intel Xeon).", "RPBE single point in our DFT code, with a search for lower electronic states, 4 runs (160 to 178 atoms): 76 to 261 s each on 16 vCPUs (AMD EPYC, AMD EPYC 9755).", "HSE06-D3(BJ) single point in our DFT code, with a search for lower electronic states, 2 runs (165 to 178 atoms): 26 to 32 s each on one H100.", "ωB97M-V single point in our DFT code, with a search for lower electronic states, 2 runs (165 to 178 atoms): 86 to 102 s each on one H100.", "search for a molecule's low forms with the learned potential OrbMol-v2, 6 runs (2 to 29 atoms): 16 to 932 s each on 8 vCPUs (AMD EPYC, Intel Xeon).", "r²SCAN+rVV10 relaxation of a molecule in our DFT code, with the learned potential OrbMol-v2 choosing the steps, 6 runs (2 to 29 atoms): 12 to 823 s each on 16 vCPUs (AMD EPYC).", "r²SCAN+rVV10 single point of a molecule in our DFT code, with a search for lower electronic states, 4 runs (2 to 16 atoms): 32 to 57 s each on 8 vCPUs (AMD EPYC).", "rev-vdW-DF2 single point of a molecule in our DFT code, with a search for lower electronic states, 4 runs (2 to 16 atoms): 18 to 34 s each on 8 vCPUs (AMD EPYC).", "RPBE single point of a molecule in our DFT code, with a search for lower electronic states, 4 runs (2 to 16 atoms): 9 to 20 s each on 8 vCPUs (AMD EPYC).", "HSE06-D3(BJ) single point of a molecule in our DFT code, with a search for lower electronic states, 5 runs (5 to 29 atoms): 11 to 19 s each on one H200.", "ωB97M-V single point of a molecule in our DFT code, with a search for lower electronic states, 4 runs (15 to 29 atoms): 21 to 31 s each on one H200.", "HSE06-D3(BJ) single point of a molecule in our DFT code, with a search for lower electronic states (2 atoms): 19 s on 8 vCPUs (AMD EPYC).", "ωB97M-V single point of a molecule in our DFT code, with a search for lower electronic states (2 atoms): 66 s on 8 vCPUs (AMD EPYC).", "HSE06-D3(BJ) single point in our DFT code, with a search for lower electronic states, 2 runs (160 atoms): 26 to 27 s each on one H200.", "ωB97M-V single point in our DFT code, with a search for lower electronic states, 2 runs (160 atoms): 71 to 72 s each on one H200.", "r²SCAN+rVV10 single point of a molecule in our DFT code, with a search for lower electronic states, 2 runs (18 to 29 atoms): 47 to 53 s each on 16 vCPUs (AMD EPYC).", "rev-vdW-DF2 single point of a molecule in our DFT code, with a search for lower electronic states, 2 runs (18 to 29 atoms): 28 to 32 s each on 16 vCPUs (AMD EPYC).", "RPBE single point of a molecule in our DFT code, with a search for lower electronic states, 2 runs (18 to 29 atoms): 17 to 19 s each on 16 vCPUs (AMD EPYC).", "ωB97M-V single point of a molecule in our DFT code, with a search for lower electronic states (5 atoms): 17 s on one H100.", "r²SCAN+rVV10 single point of the bulk crystal in our DFT code, with a search for lower electronic states (30 atoms): 32 s on 16 vCPUs (AMD EPYC).", "rev-vdW-DF2 single point of the bulk crystal in our DFT code, with a search for lower electronic states (30 atoms): 13 s on 16 vCPUs (AMD EPYC).", "RPBE single point of the bulk crystal in our DFT code, with a search for lower electronic states (30 atoms): 12 s on 16 vCPUs (AMD EPYC).", "HSE06-D3(BJ) single point of the bulk crystal in our DFT code, with a search for lower electronic states (30 atoms): 26 s on one H200.", "ωB97M-V single point of the bulk crystal in our DFT code, with a search for lower electronic states (30 atoms): 43 s on one H200."]}